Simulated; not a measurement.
{"formula": "Y2OTe2", "space_group": "Ibam", "property": "effective masses", "method": {"name": "r²SCAN+rVV10 without spin–orbit coupling or phonons, as the bare bands' conductivity masses, averaged over each edge's carriers at 300 K", "program": "The DFT code and BoltzTraP2 26.3.1"}, "notes": ["A carrier's mass is the harmonic mean over directions.", "The distance to the next band is the least at one k-point, among the states within 0.1 eV of the edge.", "Spin–orbit coupling on its heavy atoms can change the masses markedly.", "Coordinates of k are in the reciprocal axes of the conventional cell.", "The remaining notes are on the crystal's structure and ground state.", "With spin–orbit coupling a gap in r²SCAN+rVV10 is usually too narrow, so it needn't be nearer the real one than the gap without."], "caution": "Some of these results are doubtful; see the notes after them.", "structure": {"cell": {"a": 7.088, "b": 11.799, "c": 5.929}, "sites": [["Y", "8j", 0.1898, 0.0936, 0], ["O", "4a", 0, 0, 0.25], ["Te", "8j", 0.146, 0.354, 0]], "relaxed_in": "r²SCAN+rVV10", "starting_structure": "a calculated one from the Alexandria database"}, "values": {"electron_mass_mₑ": 0.38, "electron_masses_by_direction_mₑ": {"along c": 0.28, "along b": 0.29, "along a": 1.1}, "electron_density_of_states_mass_mₑ": 0.43, "effective_density_of_conduction_states_at_300_K_per_cm3": 7.1e+18, "conduction_bottom_at": "zone-boundary point k = (0, 1, 0)", "distance_to_the_next_conduction_band_eV": 1.71, "hole_mass_mₑ": 0.37, "hole_masses_by_direction_mₑ": {"along c": 0.23, "along b": 0.46, "along a": 0.65}, "hole_density_of_states_mass_mₑ": 0.38, "effective_density_of_valence_states_at_300_K_per_cm3": 5.9e+18, "valence_top_at": "Γ", "distance_to_the_next_valence_band_eV": 0.28}, "ground_state": {"method": "r²SCAN+rVV10", "program": "dft", "energy_above_hull_meV_per_atom": 102, "magnetic_order": "none"}, "notes_on_the_results": {"notes": ["The gap of these bands, 0.19 eV, is well under HSE06's with spin–orbit coupling, 0.36, so a light band's mass is probably too light.", "The remaining notes are on the crystal's structure and ground state.", "In r²SCAN+rVV10, a gap as narrow as this crystal's is often half the real one, or less."], "on_the_method": {"known_error": "These bands' gap is far from HSE06's, which our tests don't cover, and a light band's mass can then be off by a factor of two or more."}}, "run_times": {"this_property": ["r²SCAN+rVV10 single point with band energies, 6 runs (10 atoms, 120 k-points): from 8 s (bands at 48 k-points) to 16 s (bands at 320 k-points) on 16 vCPUs (AMD EPYC), summing to 70 s.", "BoltzTraP2, band interpolation and Boltzmann transport (10 atoms, 3 bands, 618 irreducible k-points): 16 s on 4 vCPUs (Intel Xeon).", "Together these used 20 vCPU-minutes."]}}